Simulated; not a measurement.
{"series": "Permittivity and gap: a (100) superlattice of anatase TiO₂ and another oxide, with 1 and 1 planes of cations in turn, stress-free", "what_changes": "that oxide", "about": "These values are gathered from the members' own records, and the series may have further members that aren't given here. A pair of members is compared in the methods that have both. The methods disagree on it if two put it in opposite orders, each by more than any stated margin, and it's otherwise too close to tell if one is within that margin. Signs are counted likewise. A percentage is null where the mean size is within the margin. Agreement between methods doesn't show that they're right.", "quantities": [{"quantity": "1000 over the static permittivity normal to the layers", "methods_and_checks": ["DFT in VASP at 0 K, in small ordered cells, from structures that the learned potential PET-MAD proposed. Each functional has its own relaxations. A ferroelectric cell's permittivity is that of one frozen domain. So a dopant or strain that makes it more polar can lower it here, and yet raise it at room temperature, by bringing the Curie point nearer. No such permittivity has a check against measurements. Of the checks against measurements that bear on such cells, r²SCAN+rVV10 passed 1 and missed 2, as the members' records say. None was of a superlattice."], "members": [{"member": "GeO₂", "r²SCAN+rVV10": 50.1, "PBEsol": 48.3, "LDA": 54.4}, {"member": "HfO₂", "r²SCAN+rVV10": 44.5, "PBEsol": 44.8, "LDA": 37.9}, {"member": "SiO₂", "r²SCAN+rVV10": 65.5, "PBEsol": 65.4, "LDA": 69.8}, {"member": "SnO₂", "r²SCAN+rVV10": 15.4, "PBEsol": 13.4, "LDA": 19.9}, {"member": "ZrO₂", "note": "Its own record lists a doubt.", "r²SCAN+rVV10": 45.8, "PBEsol": 45.1, "LDA": 40.1}], "agreement": {"margin": 0.6, "all methods": {"on_each_member's_sign": {"agree": 5, "disagree": 0}, "on_each_pair's_order": {"agree": 9, "disagree": 0, "too_close_to_tell": 1}}, "PBEsol against r²SCAN+rVV10": {"on_each_member's_sign": {"agree": 5, "disagree": 0}, "on_each_pair's_order": {"agree": 9, "disagree": 0, "too_close_to_tell": 1}, "mean_difference": -0.86, "mean_absolute_difference_as_percent_of_the_mean_size": 2.2, "mean_absolute_difference_in_changes_between_members_as_percent_of_their_mean_size": 6.0}, "LDA against r²SCAN+rVV10": {"on_each_member's_sign": {"agree": 5, "disagree": 0}, "on_each_pair's_order": {"agree": 10, "disagree": 0}, "mean_difference": 0.16, "mean_absolute_difference_as_percent_of_the_mean_size": 11.5, "mean_absolute_difference_in_changes_between_members_as_percent_of_their_mean_size": 30.4}}}, {"quantity": "1000 over the mean static permittivity", "methods_and_checks": ["DFT in VASP at 0 K, in small ordered cells, from structures that the learned potential PET-MAD proposed. Each functional has its own relaxations. A ferroelectric cell's permittivity is that of one frozen domain. So a dopant or strain that makes it more polar can lower it here, and yet raise it at room temperature, by bringing the Curie point nearer. No such permittivity has a check against measurements. Of the checks against measurements that bear on such cells, r²SCAN+rVV10 passed 1 and missed 2, as the members' records say. None was of a superlattice."], "members": [{"member": "GeO₂", "r²SCAN+rVV10": 50.2, "PBEsol": 48.4, "LDA": 55.4}, {"member": "HfO₂", "r²SCAN+rVV10": 35.1, "PBEsol": 32.6, "LDA": 35.1}, {"member": "SiO₂", "r²SCAN+rVV10": 70.3, "PBEsol": 69.0, "LDA": 73.1}, {"member": "SnO₂", "r²SCAN+rVV10": 19.7, "PBEsol": 15.5, "LDA": 24.6}, {"member": "ZrO₂", "note": "Its own record lists a doubt.", "r²SCAN+rVV10": 37.8, "PBEsol": 35.0, "LDA": 36.3}], "agreement": {"margin": 0.6, "all methods": {"on_each_member's_sign": {"agree": 5, "disagree": 0}, "on_each_pair's_order": {"agree": 10, "disagree": 0}}, "PBEsol against r²SCAN+rVV10": {"on_each_member's_sign": {"agree": 5, "disagree": 0}, "on_each_pair's_order": {"agree": 10, "disagree": 0}, "mean_difference": -2.52, "mean_absolute_difference_as_percent_of_the_mean_size": 5.9, "mean_absolute_difference_in_changes_between_members_as_percent_of_their_mean_size": 5.8}, "LDA against r²SCAN+rVV10": {"on_each_member's_sign": {"agree": 5, "disagree": 0}, "on_each_pair's_order": {"agree": 10, "disagree": 0}, "mean_difference": 2.28, "mean_absolute_difference_as_percent_of_the_mean_size": 6.8, "mean_absolute_difference_in_changes_between_members_as_percent_of_their_mean_size": 15.7}}}, {"quantity": "the permittivity between fields of ±1 MV/cm normal to the layers", "methods_and_checks": ["DFT in VASP at 0 K, in small ordered cells, from structures that the learned potential PET-MAD proposed. Each functional has its own relaxations. Of the checks against measurements that bear on such cells, r²SCAN+rVV10 passed none and missed 1, as the members' records say. None was of a superlattice."], "members": [{"member": "GeO₂", "r²SCAN+rVV10": 19.9, "PBEsol": 20.7, "LDA": 18.4}, {"member": "HfO₂", "r²SCAN+rVV10": 22.6, "PBEsol": 22.4, "LDA": 26.8}, {"member": "SiO₂", "r²SCAN+rVV10": 15.3, "PBEsol": 15.3, "LDA": 14.3}, {"member": "SnO₂", "r²SCAN+rVV10": 59.9, "PBEsol": 66.4, "LDA": 48.9}, {"member": "ZrO₂", "note": "Its own record lists a doubt.", "r²SCAN+rVV10": 21.9, "PBEsol": 22.3, "LDA": 25.2}], "agreement": {"margin": 1.5, "all methods": {"on_each_member's_sign": {"agree": 5, "disagree": 0}, "on_each_pair's_order": {"agree": 9, "disagree": 0, "too_close_to_tell": 1}}, "PBEsol against r²SCAN+rVV10": {"on_each_member's_sign": {"agree": 5, "disagree": 0}, "on_each_pair's_order": {"agree": 9, "disagree": 0, "too_close_to_tell": 1}, "mean_difference": 1.5, "mean_absolute_difference_as_percent_of_the_mean_size": 5.7, "mean_absolute_difference_in_changes_between_members_as_percent_of_their_mean_size": 15.5}, "LDA against r²SCAN+rVV10": {"on_each_member's_sign": {"agree": 5, "disagree": 0}, "on_each_pair's_order": {"agree": 9, "disagree": 0, "too_close_to_tell": 1}, "mean_difference": -1.2, "mean_absolute_difference_as_percent_of_the_mean_size": 15.0, "mean_absolute_difference_in_changes_between_members_as_percent_of_their_mean_size": 38.3}}}, {"quantity": "the gap, in eV", "methods_and_checks": ["DFT in VASP at 0 K, in small ordered cells, from structures that the learned potential PET-MAD proposed. Each functional has its own relaxations, but for the hybrids and any G₀W₀, which are on the r²SCAN+rVV10 structures. Of the checks against measurements that bear on such cells, HSE06 passed 1 and missed none, as the members' records say. None was of a superlattice."], "members": [{"member": "GeO₂", "r²SCAN+rVV10": 2.52, "PBEsol": 2.2, "LDA": 2.33, "HSE06": 3.79, "dielectric-dependent hybrid": 3.93}, {"member": "HfO₂", "r²SCAN+rVV10": 2.91, "PBEsol": 2.55, "LDA": 2.46, "HSE06": 4.08, "dielectric-dependent hybrid": 4.32}, {"member": "SiO₂", "r²SCAN+rVV10": 2.59, "PBEsol": 2.22, "LDA": 2.19, "HSE06": 3.84, "dielectric-dependent hybrid": 4.15}, {"member": "SnO₂", "r²SCAN+rVV10": 2.51, "PBEsol": 2.13, "LDA": 2.11, "HSE06": 3.65, "dielectric-dependent hybrid": 3.84}, {"member": "ZrO₂", "note": "Its own record lists a doubt.", "r²SCAN+rVV10": 3.03, "PBEsol": 2.65, "LDA": 2.55, "HSE06": 4.21, "dielectric-dependent hybrid": 4.39}], "agreement": {"margin": 0.02, "all methods": {"on_each_member's_sign": {"agree": 5, "disagree": 0}, "on_each_pair's_order": {"agree": 8, "disagree": 1, "too_close_to_tell": 1}}, "PBEsol against r²SCAN+rVV10": {"on_each_member's_sign": {"agree": 5, "disagree": 0}, "on_each_pair's_order": {"agree": 8, "disagree": 0, "too_close_to_tell": 2}, "mean_difference": -0.362, "mean_absolute_difference_as_percent_of_the_mean_size": 13.3, "mean_absolute_difference_in_changes_between_members_as_percent_of_their_mean_size": 9.8}, "LDA against r²SCAN+rVV10": {"on_each_member's_sign": {"agree": 5, "disagree": 0}, "on_each_pair's_order": {"agree": 8, "disagree": 1, "too_close_to_tell": 1}, "mean_difference": -0.384, "mean_absolute_difference_as_percent_of_the_mean_size": 14.2, "mean_absolute_difference_in_changes_between_members_as_percent_of_their_mean_size": 44.1}, "HSE06 against r²SCAN+rVV10": {"on_each_member's_sign": {"agree": 5, "disagree": 0}, "on_each_pair's_order": {"agree": 9, "disagree": 0, "too_close_to_tell": 1}, "mean_difference": 1.2, "mean_absolute_difference_as_percent_of_the_mean_size": 44.3, "mean_absolute_difference_in_changes_between_members_as_percent_of_their_mean_size": 23.8}, "dielectric-dependent hybrid against r²SCAN+rVV10": {"on_each_member's_sign": {"agree": 5, "disagree": 0}, "on_each_pair's_order": {"agree": 9, "disagree": 0, "too_close_to_tell": 1}, "mean_difference": 1.41, "mean_absolute_difference_as_percent_of_the_mean_size": 52.1, "mean_absolute_difference_in_changes_between_members_as_percent_of_their_mean_size": 35.7}}}]}